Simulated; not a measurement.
{"formula": "SrZn", "space_group": "Pnma", "property": "phonon-limited electrical resistivity", "method": {"name": "An attempt at harmonic phonons and their coupling to each spin's electrons by linear response in PBEsol, without spin–orbit coupling", "program": "dft", "known_error": "It leaves out magnons and disorder of the spins, and in our tests it gave 0.24 to 0.79 times the measured resistivities of seven magnets that are ordered at 300 K, and Fe's current a polarisation of 21%, against 77% measured in a film (arXiv:2412.20531)."}, "notes": ["It's in PBEsol since the DFT code's linear response in r²SCAN doesn't take magnets."], "caution": "The crystal's structure or ground state is in some doubt; see the notes after the results.", "values": {"resistivity_300K_microohm_cm": null}, "structure": {"cell": {"a": 8.837, "b": 4.574, "c": 6.219}, "sites": [["Sr", "4c", 0.1781, 0.25, 0.1057], ["Zn", "4c", 0.024, 0.25, 0.5871]], "relaxed_in": "r²SCAN", "starting_structure": "a calculated one from the Materials Project"}, "ground_state": {"method": "r²SCAN", "program": "dft", "energy_above_hull_meV_per_atom": 0, "magnetic_order": "ferromagnetic", "kind_of_order_is_decided_in_this_method": false}, "notes_on_the_results": {"notes": ["No value is given. PBEsol loses its moments, so the response would be of another state than the ground state's. Either state may be the real one.", "The remaining notes are on the crystal's structure and ground state.", "The magnetic order is undecided, since a rougher run with opposed spins, which are slight within the atomic spheres, ended near or below parallel spins and wasn't followed up. DFT often gives a metal weak moments that the real one lacks, so this one's may not be real."]}, "run_times": {"this_property": ["PBEsol single point, 3 runs (8 atoms): from 13 s (36 k-points, spin-polarised) to 30 s (378 k-points, spin-polarised) on 4 vCPUs (AMD EPYC), summing to 59 s.", "PBEsol relaxation (8 atoms, 144 k-points, 6 steps): 23 s on 4 vCPUs (AMD EPYC).", "Together these used 5.5 vCPU-minutes."]}}